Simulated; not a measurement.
{"material": "amorphous Si₆₆Mg₃₄ oxynitride with 21% N", "family": "silicate glasses and oxynitrides", "design": {"base": "Si", "second": "Mg", "second_percent": 34, "third": null, "third_percent": 0, "fourth": null, "fourth_percent": 0, "nitrogen": 21}, "nominal_atomic_percent": {"Mg": 13.59, "N": 12.61, "O": 47.43, "Si": 26.38}, "method": "One cell of this glass, which learned potentials quenched from the melt and DFT then relaxed. One cell's values scatter about the glass's. Springs kept the hot anions from pairing. So fast a quench leaves more disorder than a real glass has, and the composition may really crystallise or unmix. VASP then calculated the cells in r²SCAN+rVV10 at one k-point, without spin. A cell counts as relaxed if no force is over 0.15 eV/Å. A learned potential proposes how the ions follow a strain or a field, and directions in which it slides are pinned. That can leave one cell's modulus a fifth too high. The moduli are Voigt's averages, an upper bound. Neighbours are counted within 1.32 times the cation's usual distance to its three nearest anions, and their means are over the cations. The mean bond length averages each kind of bond's median. The formation energy is from the elements' crystals and molecules, whose runs had their own cutoff and k-meshes, with no correction. The electrons' responses are plain r²SCAN's. The spectrum is of independent electrons on a finer mesh, with the empty bands raised by HSE06's shift. Tauc's line is fitted where α is 30,000 to 200,000 per cm, and no gap is given where it ends well below the cells' lowest transitions. The index is at 633 nm, from ε∞ in a finite field, with that spectrum's dispersion.", "check_against_measurements": {"summary": "Against measurements on dense films and bulk glasses of oxides and oxynitrides, this method's mean error, and its root-mean-square error in a change, were: density 1% low and 5% (45 cases); Young's modulus 18% low and 21% (29 cases); index 1% high and 3% (34 cases); dielectric constant κ 3% low and 37% (76 cases); Tauc gap 13% low and 23% (31 cases, and 1 with no value). Over amorphous materials of all sorts, they were 1% high and 2% for 50 bond lengths, and 1% high and 13% for 53 coordination numbers. No formation energy or thermal conductivity was compared.", "properties": {"density": {"bar": "met", "least_change_taken_as_resolved": "12%"}, "Young's modulus": {"bar": "missed, with an error in a change of 21% (23% among films), against a bar of 11% and 64% for predicting no change", "least_change_taken_as_resolved": "26%"}, "refractive index": {"bar": "missed, with an error in a change of 4.1% among films, against a bar of 3.5% and 19% for predicting no change", "least_change_taken_as_resolved": "7%"}, "dielectric constant κ": {"bar": "missed, with an error in a change of 37% (45% among films), against a bar of 15% and 90% for predicting no change", "least_change_taken_as_resolved": "57%"}, "Tauc gap": {"bar": "missed, with an error in a change of 23%, against a bar of 9% and 39% for predicting no change", "least_change_taken_as_resolved": "26%"}, "mean bond length": {"bar": "missed, with an error in a change of 2.7% among films, against a bar of 2% and 22% for predicting no change", "least_change_taken_as_resolved": "4%"}, "mean coordination number": {"bar": "missed, with an error in a change of 13% (15% among films), against a bar of 10% and 69% for predicting no change", "least_change_taken_as_resolved": "17%"}}}, "atoms_in_the_cell": {"Mg": 13, "N": 12, "O": 45, "Si": 25}, "density_g_per_cm3": 2.797, "youngs_modulus_gpa": 119.946, "mean_coordination": 4.316, "mean_bond_length_angstrom": 1.819, "formation_energy_ev_per_atom": -2.554, "bulk_modulus_gpa": 76.922, "shear_modulus_gpa": 48.361, "failures": [], "structure_from_the_learned_potential": {"cubic_cell_side_angstrom": 10.475, "positions_angstrom": {"Mg": [[1.686, 7.419, 10.202], [10.308, 4.401, 4.647], [1.29, 10.205, 1.521], [4.686, 7.201, 8.681], [5.003, 2.586, 1.458], [5.79, 6.658, 5.966], [10.201, 9.132, 8.989], [9.368, 7.827, 0.831], [0.411, 6.015, 7.7], [6.159, 4.319, 9.285], [5.493, 9.829, 7.664], [0.799, 3.26, 8.078], [8.404, 2.668, 3.204]], "N": [[7.399, 0.286, 8.467], [8.473, 2.951, 5.299], [4.524, 1.125, 7.5], [0.699, 2.839, 5.951], [2.843, 10.277, 0.031], [3.092, 1.236, 4.987], [5.967, 7.704, 4.09], [8.199, 8.37, 9.592], [6.792, 9.81, 3.313], [3.429, 3.762, 5.853], [2.308, 2.193, 8.885], [1.194, 10.039, 3.57]], "O": [[1.966, 4.882, 7.83], [8.544, 2.292, 9.965], [5.549, 9.519, 9.853], [5.072, 4.422, 0.483], [9.508, 1.794, 7.599], [9.202, 9.076, 3.317], [4.444, 5.733, 4.336], [8.178, 7.317, 4.874], [5.292, 10.109, 5.565], [3.443, 6.484, 10.078], [4.419, 3.774, 8.35], [7.14, 2.98, 7.723], [6.381, 8.027, 7.404], [0.068, 3.58, 0.506], [6.799, 2.025, 2.298], [9.642, 0.598, 5.121], [9.867, 4.657, 8.745], [3.705, 8.756, 8.04], [10.422, 6.012, 5.723], [0.451, 8.839, 0.359], [10.226, 8.692, 5.677], [7.636, 10.351, 0.814], [1.308, 10.213, 8.236], [3.805, 9.426, 3.664], [5.12, 0.341, 1.575], [8.329, 5.103, 0.642], [1.206, 7.785, 8.15], [8.906, 7.103, 7.4], [9.072, 4.643, 3.103], [2.974, 2.273, 1.602], [1.74, 3.499, 3.747], [2.333, 9.257, 5.927], [4.366, 3.464, 3.32], [9.565, 1.676, 2.032], [6.555, 5.295, 2.82], [4.314, 6.047, 7.135], [2.772, 4.954, 1.732], [4.649, 6.745, 1.811], [8.102, 7.19, 2.25], [6.154, 4.528, 5.621], [0.388, 0.979, 10.346], [5.763, 2.215, 5.341], [0.106, 6.288, 0.205], [6.703, 6.097, 8.879], [4.83, 1.701, 10.0]], "Si": [[8.103, 1.766, 8.474], [8.057, 5.512, 2.22], [9.838, 4.905, 10.345], [5.357, 9.309, 4.112], [7.56, 7.365, 8.361], [4.459, 0.139, 0.096], [2.194, 2.715, 5.199], [4.689, 4.156, 4.78], [6.713, 0.436, 2.036], [1.829, 0.736, 9.5], [2.823, 3.525, 2.516], [3.993, 5.586, 0.829], [9.456, 7.288, 5.841], [9.721, 1.975, 5.958], [2.214, 8.97, 7.52], [10.24, 9.744, 4.379], [2.552, 10.102, 4.523], [9.842, 2.105, 0.544], [5.385, 6.403, 3.184], [6.985, 3.131, 6.04], [3.954, 2.185, 8.63], [7.25, 9.78, 9.807], [4.589, 1.15, 5.878], [7.728, 8.289, 3.552], [3.457, 4.704, 7.313]]}}, "structure_relaxed_by_dft": {"cubic_cell_side_angstrom": 10.421, "positions_angstrom": {"Mg": [[1.67, 7.377, 10.16], [10.316, 4.398, 4.59], [1.279, 10.186, 1.506], [4.68, 7.184, 8.653], [4.968, 2.557, 1.47], [5.712, 6.623, 5.949], [10.152, 9.09, 8.938], [9.32, 7.821, 0.849], [0.395, 5.975, 7.668], [6.157, 4.296, 9.278], [5.487, 9.788, 7.602], [0.777, 3.232, 8.048], [8.376, 2.652, 3.201]], "N": [[7.362, 0.274, 8.413], [8.412, 2.947, 5.287], [4.546, 1.153, 7.458], [0.684, 2.831, 5.928], [2.831, 10.208, 0.022], [3.067, 1.232, 4.952], [5.939, 7.656, 4.077], [8.173, 8.314, 9.539], [6.784, 9.751, 3.295], [3.396, 3.748, 5.846], [2.308, 2.182, 8.83], [1.187, 9.984, 3.539]], "O": [[1.932, 4.846, 7.835], [8.489, 2.276, 9.939], [5.53, 9.446, 9.809], [5.045, 4.387, 0.502], [9.465, 1.787, 7.573], [9.17, 8.993, 3.266], [4.411, 5.668, 4.328], [8.158, 7.237, 4.82], [5.293, 10.105, 5.518], [3.423, 6.45, 10.017], [4.413, 3.786, 8.328], [7.098, 2.974, 7.713], [6.368, 7.993, 7.337], [0.082, 3.562, 0.499], [6.775, 2.03, 2.291], [9.564, 0.613, 5.06], [9.769, 4.61, 8.681], [3.715, 8.734, 7.988], [10.416, 5.987, 5.681], [0.453, 8.805, 0.359], [10.154, 8.672, 5.652], [7.622, 10.297, 0.804], [1.303, 10.161, 8.166], [3.795, 9.371, 3.632], [5.105, 0.337, 1.58], [8.24, 5.013, 0.621], [1.211, 7.736, 8.11], [8.878, 7.039, 7.354], [9.049, 4.615, 3.074], [2.926, 2.243, 1.584], [1.704, 3.489, 3.726], [2.334, 9.18, 5.877], [4.318, 3.427, 3.297], [9.542, 1.648, 2.042], [6.516, 5.227, 2.837], [4.243, 6.059, 7.11], [2.729, 4.939, 1.716], [4.631, 6.71, 1.807], [8.029, 7.131, 2.204], [6.132, 4.567, 5.656], [0.377, 0.969, 10.269], [5.672, 2.324, 5.281], [0.061, 6.26, 0.193], [6.647, 6.072, 8.83], [4.824, 1.689, 9.96]], "Si": [[8.062, 1.751, 8.444], [7.998, 5.455, 2.198], [9.755, 4.866, 10.28], [5.344, 9.263, 4.084], [7.531, 7.322, 8.307], [4.444, 0.122, 0.102], [2.174, 2.71, 5.182], [4.688, 4.082, 4.779], [6.702, 0.437, 2.028], [1.831, 0.725, 9.438], [2.784, 3.505, 2.493], [3.966, 5.556, 0.825], [9.424, 7.243, 5.796], [9.661, 1.972, 5.93], [2.217, 8.914, 7.473], [10.177, 9.7, 4.337], [2.541, 10.043, 4.486], [9.8, 2.088, 0.548], [5.35, 6.348, 3.187], [6.953, 3.171, 6.042], [3.952, 2.193, 8.594], [7.224, 9.715, 9.753], [4.554, 1.174, 5.837], [7.689, 8.219, 3.523], [3.421, 4.698, 7.299]]}}, "run_times": ["melt and quench on the learned potential PET-MAD-S 1.6 (with VASP's single points, to correct its pressure), 6 runs (95 to 98 atoms): 4,738 to 7,248 s each on 4 vCPUs (AMD EPYC).", "r²SCAN+rVV10 relaxation in VASP, 6 runs (95 to 98 atoms): 238 to 445 s each on 16 vCPUs (AMD EPYC).", "r²SCAN response to a field in VASP, 4 runs (95 to 98 atoms): 429 to 1,018 s each on 16 vCPUs (AMD EPYC, Intel Xeon).", "r²SCAN+rVV10 force constants in VASP, 4 runs (95 to 98 atoms): 399 to 556 s each on 16 vCPUs (AMD EPYC, Intel Xeon).", "r²SCAN+rVV10 elastic constants in VASP, 6 runs (95 to 98 atoms): 574 to 1,070 s each on 16 vCPUs (AMD EPYC, Intel Xeon).", "HSE06 levels in VASP, 4 runs (95 to 98 atoms): 98 to 188 s each on 16 vCPUs (AMD EPYC).", "r²SCAN optical spectrum in VASP, 4 runs (95 to 98 atoms): 464 to 480 s each on 16 vCPUs (AMD EPYC)."]}